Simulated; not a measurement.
{"formula": "CoRhAs", "space_group": "Pnma", "property": "magnetocrystalline anisotropy and orbital moments", "method": {"name": "r²SCAN with spin–orbit coupling, in the projected form, by second variation, summed by tetrahedra, without the spins' canting", "program": "dft", "known_error": "On 20 ferromagnetic metals in our tests, given their measured structures and orders, it had the measured easy direction for 16 and the anisotropy constant within a factor of two for 10, but another order can reverse its sign. r²SCAN has no unique form for spins that can tilt. On 60 random magnets with small cells, in the DFT code but with smearing, older PAW data and coarser k-meshes, the spin–orbit part in its multicollinear form, which we trust less, differed from the projected form's by a median of 21%, and had the other sign for 6."}, "notes": ["The anisotropy is for 0 K, and includes the dipolar energy. We haven't tested the orbital moments against measurements.", "The remaining notes are on the crystal's structure and ground state.", "A real form can lie above another if it is made at high pressure or temperature. DFT can also misrank two forms, as r²SCAN puts rutile above anatase, and hcp Co above bcc.", "r²SCAN puts the magnetic metals Cr, Fe and Co too low in energy beside many of their compounds, so one that has been made can seem unstable, most of all where that element is among its competing phases.", "r²SCAN can give a metal moments that are too large, or that the real one lacks, and can choose the wrong order."], "caution": "Some of these results are doubtful; see the notes after them.", "structure": {"cell": {"a": 5.992, "b": 3.74, "c": 6.924}, "sites": [["Co", "4c", 0.1396, 0.25, 0.0605], ["Rh", "4c", 0.036, 0.25, 0.6674], ["As", "4c", 0.2634, 0.25, 0.3731]], "relaxed_in": "r²SCAN", "starting_structure": "a measured one from the Crystallography Open Database"}, "values": {"anisotropy_constant_MJ_per_m3": 0.068, "anisotropy_energy_meV_per_magnetic_atom": 0.017, "easy_axis": "a", "hard_axis": "b", "direction_is_clear_of_the_k_point_error": false, "spin_magnetisation_T": 0.26, "orbital_moments_μB": {"spins along a": {"Co": 0.03, "Rh": 0.005}, "spins along c": {"Co": 0.026, "Rh": 0.005}}}, "ground_state": {"method": "r²SCAN", "program": "dft", "energy_above_hull_meV_per_atom": 115, "magnetic_order": "ferromagnetic"}, "notes_on_the_results": {"notes": ["Spin–orbit coupling is added to the collinear state by second variation. In r²SCAN the spin moments within atomic spheres are Co 0.87, Rh 0.07 μB.", "The easiest direction comes out as a. Spins along c cost 0.0166 meV per magnetic atom more, and along b, the hardest, 0.0229. The barrier between the first two is K = 0.068 MJ/m³, to within about 0.049 from the k-points and how they are summed. K is too near its error, so which direction is easier isn't settled.", "In meV per magnetic atom, the energy along c less that along a is made of +0.0254 from spin–orbit coupling in second variation with smearing, −0.0098 from removing the smearing and +0.0010 from the dipolar fields between the atoms (without a sample's shape). Half the change in each element's spin–orbit energy is Co +0.0493, Rh −0.0400, As +0.0016. That splits what two elements cause together equally between them, and would add up to the first part if second order were exact. Here the shares add up to +0.0109, which is far from it, so they are at best a rough guide to which element causes the anisotropy.", "Orbital moments are means over a site's atoms, projected on orthogonalised (Löwdin) atomic orbitals, in second variation, and positive where parallel to the atom's spin.", "The anisotropy field 2|K|/M would be 0.67 T and the hardness 1.14, but no field, magnetic hardness or energy product is given as a value, since K's sign isn't settled.", "The elements' parts nearly cancel, so second variation may be far off a self-consistent result.", "The dipolar part is summed over the spin density of the run without spin–orbit coupling. It leaves out each atom's field on itself, taking an atom to be all the points that lie nearest to it. With touching spheres as the atoms, it would be +0.0009 meV per magnetic atom, in place of +0.0010.", "In its projected form, r²SCAN sees the spin density only along the direction that is being tested, so a tilt of the spins away from that direction has no exchange field. Symmetry lets the spins cant when they lie along some of these directions. The projected form leaves out the energy of that canting, which can exceed the whole anisotropy, and reverse its sign.", "By the DFT code's own check, second variation's spin–orbit part may be off even in sign, through terms of higher order in the coupling or too coarse a k-mesh.", "The finest k-mesh has 2,048 points. The directions' energies are summed on it by tetrahedra, which have no smearing but converge more slowly with the k-mesh. The density, the spin and orbital moments and the elements' shares have a Gaussian smearing of 0.1 eV. The PAW data and the cutoff, of 561 eV, are the defaults of the DFT code.", "The remaining notes are on the crystal's structure and ground state.", "Another structure of this formula, one built by analogy with a form of NiRhAs, in space group P4/nmm, lies 6 meV per atom below the crystal."]}, "run_times": {"this_property": ["r²SCAN single point (12 atoms, 256 k-points, spin-polarised): 41 s on 8 vCPUs (Intel Xeon).", "NumPy and SciPy, dipolar sum over the spin density: 9 s on 8 vCPUs (Intel Xeon).", "r²SCAN single point with force-theorem magnetic anisotropy, continued from the converged state (12 atoms, 256 k-points, 2,048-point k-mesh for the non-self-consistent bands, spin-polarised): 5.5 min on 8 vCPUs (Intel Xeon).", "Together these used 51 vCPU-minutes."]}}